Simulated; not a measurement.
{"formula": "WCo7", "space_group": "P-6m2", "property": "lattice thermal conductivity", "of": {"temperature_K": 300}, "method": {"name": "the phonons' Boltzmann equation with three-phonon, four-phonon and isotope scattering but none by electrons or spins, and wave-like tunnelling between branches, on forces from r²SCAN", "program": "The DFT code, phono3py 4.13 and FourPhonon 1.3, with our own scripts for the force constants", "known_error": "In our test on six metals, against the lattice's part in published calculations that have the electrons' scattering, three came within 15% and three were about 2 to 4 times too high, and four carbides and nitrides that we checked for their high values were 4 to 9 times too high."}, "notes": ["The conductivity is the ordered model's. Scattering by disorder is left out, so the disordered alloy's may be several times lower, above all where it mixes unlike masses.", "The conductivity is a mean over directions, for the perfect lattice as it is at 0 K, whether or not that survives to this temperature.", "The force constants were fitted to the forces in 108 randomly displaced supercells, without the long-range forces of Born charges, which need a gap.", "The forces are those of the ferromagnetic state that was calculated, at 0 K. Heat that the spins carry is left out, and so is their scattering of phonons. That scattering would lower the lattice's part, above all where the spins are disordered.", "In r²SCAN the crystal has no gap, or one of under 0.1 eV. Heat that electrons carry, which is most of a good metal's, is left out, and so is their scattering of phonons. In our test, InAs, InSb and black phosphorus, whose calculated gaps are under 0.1 eV, came within 13% of their measured conductivities. Cu, TiC and θ-TaN came within 15% of the lattice's part in published calculations that have that scattering, but W was 4 times as high. Al was about 2 to 3.5 times as high as published even without it. TiN, HfN, TaC and NbC, which were checked for their high values, were 4 to 9 times as high as published lattice parts.", "The strongest bonds set the cubic forces' share, which says little of a loosely held atom.", "The carriers' medians are weighted by the heat that each mode carries, and that of the free path needn't be the product of the other two. These medians follow whichever modes still carry the heat, so more scattering can raise them.", "Branches are counted from the lowest at each wavevector.", "The phonons' mesh has 1,573 wavevectors, and a listed mode's share of the heat is that of all its equivalent wavevectors together. The modes nearest Γ also stand for the longer waves that the mesh misses, so their shares, and those of the lowest frequencies, depend on the mesh.", "Tunnelling between branches is in the conductivity, and is left out of the shares of the heat and of the medians. Tunnelling isn't calculated again for any figure in grains, with one isotope or without four-phonon scattering.", "The grains' walls are taken to scatter every phonon.", "The heat capacity and the diffusivity too are the vibrations' alone.", "The supercells' electrons are smeared by 0.2 eV, which weakens any anomaly that comes from the Fermi surface.", "Wavevectors q are in the reciprocal axes of the conventional cell.", "The values leave out spin–orbit coupling.", "The remaining notes are on the crystal's structure and ground state.", "r²SCAN puts the magnetic metals Cr, Fe and Co too low in energy beside many of their compounds, so one that has been made can seem unstable, most of all where that element is among its competing phases.", "r²SCAN can give a metal moments that are too large, or that the real one lacks, and can choose the wrong order."], "structure": {"cell": {"a": 5.03, "c": 4.048}, "sites": [["W", "1a", 0, 0, 0], ["Co", "1d", "1/3", "2/3", 0.5], ["Co", "3j", 0.4991, 0.5009, 0], ["Co", "3k", 0.8277, 0.1723, 0.5]], "relaxed_in": "r²SCAN", "starting_structure": "an ordered model of a disordered alloy, made by putting other elements into a structure from the Materials Project or the Crystallography Open Database and relaxing it with the learned potential PET-OMat"}, "values": {"conductivity_W_per_m_K": 8.5, "conductivity_by_axis_W_per_m_K": {"a": 8.5, "b": 8.5, "c": 8.5}, "isotopically_pure_conductivity_W_per_m_K": 8.5, "conductivity_in_100_nm_grains_W_per_m_K": 6.4, "lattice_thermal_diffusivity_mm2_per_s": 2.5, "isochoric_heat_capacity_MJ_per_m3_K": 3.45, "heat_carriers": {"median_free_path_nm": 15, "median_speed_km_per_s": 2.4, "median_lifetime_ps": 6.0, "percent_of_heat_capacity_that_carries_half_the_heat": 2.7}, "frequency_below_which_heat_is_carried_cm-1": {"50%": 91, "90%": 209}, "percent_of_heat_by_frequency_cm-1": {"0 to 25": 6, "25 to 50": 16, "50 to 75": 18, "75 to 100": 15, "100 to 125": 9, "125 to 150": 8, "150 to 175": 6, "175 to 200": 10, "200 to 225": 7, "225 to 250": 4, "over 250": 2}, "percent_of_heat_by_branch": {"1": 18, "2": 22, "3": 22, "4": 2, "5": 4, "6": 4, "7 to 24": 29}, "modes_that_carry_the_most_heat": [{"branch": 3, "at": "q = (1/11, 0, 0)", "equivalent_wavevectors": 6, "frequency_cm-1": 40, "speed_km_per_s": 5.7, "lifetime_ps": 36, "percent_of_heat": 4.6}, {"branch": 3, "at": "q = (1/11, 0, 1/13)", "equivalent_wavevectors": 12, "frequency_cm-1": 52, "speed_km_per_s": 5.3, "lifetime_ps": 21, "percent_of_heat": 4.0}, {"branch": 2, "at": "q = (1/11, 0, 0)", "equivalent_wavevectors": 6, "frequency_cm-1": 20, "speed_km_per_s": 2.9, "lifetime_ps": 72, "percent_of_heat": 2.4}, {"branch": 1, "at": "q = (1/11, 0, 0)", "equivalent_wavevectors": 6, "frequency_cm-1": 20, "speed_km_per_s": 2.8, "lifetime_ps": 70, "percent_of_heat": 2.2}, {"branch": 2, "at": "q = (1/11, 0, 1/13)", "equivalent_wavevectors": 12, "frequency_cm-1": 29, "speed_km_per_s": 3.1, "lifetime_ps": 30, "percent_of_heat": 1.9}, {"branch": 1, "at": "q = (1/11, 0, 1/13)", "equivalent_wavevectors": 12, "frequency_cm-1": 27, "speed_km_per_s": 2.8, "lifetime_ps": 35, "percent_of_heat": 1.9}, {"branch": 3, "at": "q = (1/11, 1/11, 1/13)", "equivalent_wavevectors": 12, "frequency_cm-1": 75, "speed_km_per_s": 5.0, "lifetime_ps": 13, "percent_of_heat": 1.8}, {"branch": 3, "at": "q = (2/11, 0, 1/13)", "equivalent_wavevectors": 12, "frequency_cm-1": 84, "speed_km_per_s": 5.0, "lifetime_ps": 11, "percent_of_heat": 1.4}], "heat_capacity_weighted_anharmonic_linewidth_percent_of_frequency": 0.9, "cubic_forces_at_classical_thermal_displacements_percent_of_harmonic": 15, "four_phonon_percent_of_heat_carrying_phonons_scattering": 9, "tunnelling_percent_of_conductivity": 3}, "ground_state": {"method": "r²SCAN", "program": "dft", "energy_above_hull_meV_per_atom": 161, "magnetic_order": "ferromagnetic"}, "notes_on_the_results": {"notes": ["The conductivity would be 12% higher without four-phonon scattering, and 2% lower in the relaxation-time approximation.", "Our own correction for the longest sound waves, which phono3py's mesh samples poorly, gives 8% of the conductivity.", "A separate calculation of its harmonic spectrum, by frozen waves, found no imaginary mode at its own wavevectors."]}, "run_times": {"this_property": ["Drawing of randomly displaced supercells: 1 s on 4 vCPUs (AMD EPYC).", "r²SCAN single point, 112 runs (spin-polarised): from 23 s (24 atoms, 60 k-points) to 3.4 min (40 atoms, 112 k-points) on 16 vCPUs, summing to 2.0 h.", "phono3py and FourPhonon, phonon Boltzmann transport with three-phonon scattering and randomly sampled four-phonon processes, after a fit of force constants to given forces (8 atoms, 1,573 three-phonon q-points): 2.6 min on 16 vCPUs (AMD EPYC).", "Together these used 32 vCPU-hours."]}}